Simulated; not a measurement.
{"formula": "EuRhGe3", "space_group": "I4mm", "property": "surface energy and work function", "of": {"face": "(0 0 1)", "terminations": ["half a plane of Eu, with Ge at 0.85 Å beneath it as cut", "half a plane of Eu, with Rh at 1.55 Å beneath it as cut"]}, "method": {"name": "r²SCAN on a slab", "program": "dft", "known_error": "In our r²SCAN tests on four faces of Fe and Ni, work functions were 0.25 to 1.0 eV too low, and Fe's mean surface energy matched measurement; other magnets' are untested."}, "notes": ["The slab was started in the crystal's magnetic order, and no other was tried at the face.", "The surface stress is rough: in our test on one face of a metal, it went from 0.8 to 1.9 N/m with the mesh and the thickness.", "The moments are sizes, for each element's outermost atoms, however deep those lie. Each is within a sphere whose radius is about 0.4 of its atom's shortest bond, so a change in that bond at the face changes the value by that alone.", "The cut leaves half of one plane on each side, and a face that ends in a whole plane can have very different values.", "The cut breaks 30.9 Eu–Ge (3.23 to 3.40 Å), 12.9 Eu–Rh (3.48 Å) and 5.1 Rh–Ge (2.39 Å) bonds per nm², for the two new faces together.", "The slab's two sides differ, so its energy and stress are their means, and any pair of numbers is in the order of the terminations.", "The slab is bare and stoichiometric. A learned potential (PET-OMat) chose its cut and starting positions, from which r²SCAN relaxed it, with its middle held. A reconstruction may have been missed, and no other thickness was tried.", "The remaining notes are on the crystal's structure and ground state.", "r²SCAN puts Eu's filled 4f levels too high, which narrows the gap of a compound of divalent Eu or closes it, and its volume can be 5% too small.", "r²SCAN can choose the wrong magnetic order in a metal."], "values": {"mean_surface_energy_J_per_m2": 1.37, "work_function_eV": [3.08, 2.64], "mean_tensile_surface_stress_averaged_over_directions_N_per_m": 0.6, "outer_atoms_move_out_from_slab_middle_A": [{"Eu": -0.23}, {"Eu": -0.44}], "moment_within_spheres_of_topmost_atoms_μB": [{"Eu": 6.83}, {"Eu": 6.9}], "their_moment_within_spheres_in_the_crystal_μB": [{"Eu": 6.76}, {"Eu": 6.76}]}, "structure": {"cell": {"a": 4.408, "c": 10.053}, "sites": [["Eu", "2a", 0, 0, 0], ["Rh", "2a", 0, 0, 0.3462], ["Ge", "2a", 0, 0, 0.5842], ["Ge", "4b", 0, 0.5, 0.2424]], "relaxed_in": "r²SCAN", "starting_structure": "a calculated one from the Materials Project", "slab": {"atoms": 30, "thickness_A": 15.1, "surface_cell": {"a": 4.41, "b": 8.82, "gamma": 90.0}}}, "ground_state": {"method": "r²SCAN", "program": "dft", "energy_above_hull_meV_per_atom": 0, "magnetic_order": "antiferromagnetic"}, "notes_on_the_results": {"notes": ["Another cut of this face gives 1.3 J/m², as the mean of its two sides."]}, "run_times": {"this_property": ["The learned potential PET-OMat, first guess at the structure, which DFT may not use (10 atoms): 11 s on 4 vCPUs (AMD EPYC).", "The learned potential PET-OMat, screening and relaxations of candidate slabs, 3 runs (at most 96 atoms): from 48 s (1 face) to 3.3 min (12 faces) on 16 vCPUs (AMD EPYC), summing to 5.6 min.", "r²SCAN relaxation in a fixed cell, 5 runs (spin-polarised, cell with vacuum): from 91 s (20 atoms, 81 k-points, 4 steps) to 5.0 min (40 atoms, 36 k-points, 7 steps) on 16 vCPUs (AMD EPYC), summing to 14 min.", "r²SCAN single point, 9 runs (spin-polarised): from 2.1 min (10 atoms, 1,050 k-points) to 4.5 min (20 atoms, 585 k-points) on 16 vCPUs, summing to 27 min.", "Together these used 13 vCPU-hours.", "These runs were for 5 cuts of its faces together."]}}